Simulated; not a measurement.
{"formula": "SrMgCu2Zn2", "space_group": "P-3m1", "property": "relaxed structure and formation energy", "method": {"name": "r²SCAN", "program": "dft", "known_error": "On alloys and other crystals with few anions or none in our tests, it missed measured formation enthalpies by 0.05 eV per atom and volumes by 1.5% on average. Its competing phases and elements may have used any of our builds. Put on one zero, their energies agreed within 0.13 meV per atom in nine of ten, but about one magnetic run in fifty ended in another state."}, "notes": ["A learned potential took the relaxation's first steps, and DFT finished it. No distortion of lower symmetry was looked for, except any that an order of spins or orbitals brings, so the crystal may be unstable against one.", "The hull is built from a list of measured and predicted phases of these elements, in the same method. Most of those were relaxed by a learned potential and then loosely by DFT, which in a few left the potential's cell as it was.", "In our tests the cohesive energies of 22 transition metals missed by 0.4 eV per atom on average, and a compound carries its elements' errors in proportion.", "The states at the Fermi level are averaged over about 0.1 eV.", "The formation energy is relative to fcc Sr (ferromagnetic in r²SCAN, unlike the real metal; the moments lower that metal by about 8 meV per Sr atom), hcp Mg, fcc Cu and hcp Zn.", "Our list of phases has no other structure of this formula, so none was compared."], "values": {"formation_energy_eV_per_atom": -0.174, "energy_above_hull_meV_per_atom": 18, "cohesive_energy_eV_per_atom": 2.55, "band_gap_eV": 0.0, "states_at_fermi_level_per_eV_per_atom": 0.41, "unenhanced_sommerfeld_coefficient_mJ_per_K2_per_mol_of_atoms": 0.97, "density_g_per_cm3": 5.29, "volume_Å3_per_atom": 19.36, "magnetic_order": "none", "dimensions_of_bonding": 3, "is_polar": false, "nearest_neighbours_Å": {"Cu–Zn": 2.49, "Mg–Cu": 2.79, "Sr–Zn": 3.38}, "neighbours": {"Sr": "6 Zn at 3.38 Å, 6 Cu at 3.42 Å and 2 Mg at 3.60 Å", "Mg": "6 Cu at 2.79 Å, 6 Zn at 2.82 Å and 2 Sr at 3.60 Å", "Cu": "4 Zn (3 at 2.49 and 1 at 2.57 Å), 3 Mg at 2.79 Å and 3 Sr at 3.42 Å", "Zn": "4 Cu (3 at 2.49 and 1 at 2.57 Å), 3 Mg at 2.82 Å and 3 Sr at 3.38 Å"}, "shortest_distances_of_other_pairs_Å": {"Cu–Cu": 3.54, "Zn–Zn": 3.62}, "lowest_mixture_of_other_formulas": [{"formula": "Mg2Cu3Zn", "space_group": "P6_3/mmc", "share_of_atoms": 0.5, "formation_energy_eV_per_atom": -0.173, "structure_is_from": "Alexandria"}, {"formula": "SrZn2", "space_group": "Imma", "share_of_atoms": 0.25, "formation_energy_eV_per_atom": -0.246, "structure_is_from": "the Materials Project"}, {"formula": "SrCu2Zn", "space_group": "R-3m", "share_of_atoms": 0.167, "formation_energy_eV_per_atom": -0.161, "structure_is_from": "OQMD"}, {"formula": "SrZn", "space_group": "Pnma", "share_of_atoms": 0.083, "formation_energy_eV_per_atom": -0.201, "structure_is_from": "the Materials Project"}], "energy_above_that_mixture_meV_per_atom": 18}, "structure": {"cell": {"a": 4.315, "c": 7.202}, "sites": [["Sr", "1a", 0, 0, 0], ["Mg", "1b", 0, 0, 0.5], ["Cu", "2d", "1/3", "2/3", 0.3258], ["Zn", "2d", "1/3", "2/3", 0.6828]], "relaxed_in": "r²SCAN", "before_relaxation": {"source": "a calculated one from the Alexandria database", "space_group": "P-3m1", "cell": {"a": 4.357, "c": 7.278}, "sites": [["Sr", "1a", 0, 0, 0], ["Mg", "1b", 0, 0, 0.5], ["Cu", "2d", "1/3", "2/3", 0.3217], ["Zn", "2d", "1/3", "2/3", 0.6871]]}}, "notes_on_the_results": {"notes": ["No lower state came from starting with parallel spins."]}, "run_times": {"relaxation_and_ground_state": ["The learned potential PET-MAD, first guess at the structure, which DFT may not use (6 atoms): 16 s on 4 vCPUs (AMD EPYC).", "r²SCAN single point, 5 runs (6 atoms): from 4 s (320 k-points, light settings) to 15 s (972 k-points) on 4 vCPUs (Intel Xeon), summing to 51 s.", "r²SCAN relaxation (6 atoms, 375 k-points, 4 steps): 14 s on 4 vCPUs (Intel Xeon).", "r²SCAN relaxation (6 atoms, 972 k-points, 5 steps): 18 s on 16 vCPUs (Intel Xeon).", "r²SCAN single point with band energies (6 atoms, 450 k-points, bands at 237 k-points): 17 s on 4 vCPUs (Intel Xeon).", "Together these used 11 vCPU-minutes."]}}